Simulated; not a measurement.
{"formula": "SnS", "space_group": "Fm-3m", "property": "surface energy and work function", "of": {"face": "(1 0 0)", "termination": "SnS, with SnS at 2.90 Å beneath it as cut"}, "method": {"name": "r²SCAN on a slab", "program": "dft", "known_error": "In our r²SCAN tests, work functions were 0.2 eV too low on average and up to 0.7 (37 faces of 16 crystals), and five elements' mean surface energies within 21% of measurement; compounds' are untested."}, "notes": ["The surface stress is rough: in our test on one face of a metal, it went from 0.8 to 1.9 N/m with the mesh and the thickness.", "The cut breaks 11.8 Sn–S (2.91 Å) bonds per nm², for the two new faces together.", "The slab is bare and stoichiometric. A learned potential (PET-OMat) chose its cut and starting positions, from which r²SCAN relaxed it. A reconstruction may have been missed, and no other thickness was tried.", "The values leave out spin–orbit coupling.", "The remaining notes are on the crystal's structure and ground state.", "The ground state's two gaps alone don't show whether spin–orbit coupling has inverted the bands."], "caution": "Some of these results are doubtful; see the notes after them.", "structure": {"cell": {"a": 5.811}, "sites": [["Sn", "4a", 0, 0, 0], ["S", "4b", 0.5, 0.5, 0.5]], "relaxed_in": "r²SCAN", "starting_structure": "a calculated one from the Materials Project", "slab": {"atoms": 10, "thickness_A": 14.5, "surface_cell": {"a": 4.11, "b": 4.11, "gamma": 90.0}}}, "values": {"surface_energy_J_per_m2": 0.14, "work_function_eV": null, "tensile_surface_stress_averaged_over_directions_N_per_m": 0.4, "outer_atoms_move_out_from_slab_middle_A": {"Sn": -0.04, "S": -0.14}}, "ground_state": {"method": "r²SCAN", "program": "dft", "energy_above_hull_meV_per_atom": 96, "magnetic_order": "none"}, "notes_on_the_results": {"notes": ["The crystal has next to no gap, but the slab has one of 0.23 eV, and its Fermi level is taken at the middle of that. So its levels are unreliable, and aren't given as values.", "The surface energy is so low that long-range dispersion forces, which r²SCAN lacks, may add much to it.", "The atoms of so soft a crystal can stay where the learned potential left them, with forces under the limit, so the outer atoms' moves are unsure.", "The remaining notes are on the crystal's structure and ground state.", "The crystal lies 96 meV per atom above another structure of this formula, a measured one (COD 8104281) in space group Pnma.", "The ground state's bands, in r²SCAN, touch or overlap only slightly, and that functional can close a real gap."]}, "run_times": {"this_property": ["The learned potential PET-OMat, first guess at the structure, which DFT may not use (2 atoms): 8 s on 4 vCPUs (Intel Xeon).", "The learned potential PET-OMat, screening and relaxations of candidate slabs, 3 runs (at most 128 atoms): from 22 s (1 face) to 47 s (7 faces) on 16 vCPUs (Intel Xeon), summing to 99 s.", "r²SCAN relaxation in a fixed cell, 5 runs (cell with vacuum): from 9 s (10 atoms, 81 k-points, 5 steps) to 50 s (20 atoms, 54 k-points, 11 steps) on 16 vCPUs (AMD EPYC), summing to 2.8 min.", "r²SCAN single point, 5 runs: from 15 s (2 atoms, 5,000 k-points) to 73 s (4 atoms, 2,240 k-points) on 4 vCPUs (AMD EPYC), summing to 2.8 min.", "r²SCAN single point, 4 runs (cell with vacuum): from 26 s (20 atoms, 112 k-points) to 69 s (48 atoms, 50 k-points) on 16 vCPUs (AMD EPYC), summing to 2.5 min.", "r²SCAN single point with band energies (10 atoms, 196 k-points, bands at 23 k-points, cell with vacuum): 26 s on 4 vCPUs (AMD EPYC).", "r²SCAN single point with band energies (48 atoms, 50 k-points, bands at 18 k-points, cell with vacuum): 66 s on 16 vCPUs (AMD EPYC).", "Together these used 2.4 vCPU-hours.", "These runs were for 5 cuts of its faces together."]}}